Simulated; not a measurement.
{"formula": "Sr4Fe3IrSi4", "space_group": "Pm", "property": "relaxed structure and formation energy", "method": {"name": "r²SCAN+rVV10", "program": "dft", "known_error": "On layered crystals in our tests, it missed measured formation enthalpies by 0.08 eV per atom and volumes by 1.9% on average. Its competing phases and elements may have used any of our builds. Put on one zero, their energies agreed within 0.13 meV per atom in nine of ten, but about one magnetic run in fifty ended in another state."}, "notes": ["A learned potential took the relaxation's first steps, and DFT finished it. No distortion of lower symmetry was looked for, except any that an order of spins or orbitals brings, so the crystal may be unstable against one.", "The values with spin–orbit coupling rest on a further run, with no atom moved and the spins started along c. All the others leave it out.", "The hull is built from a list of measured and predicted phases of these elements, in the same method. Most of those were relaxed by a learned potential and then loosely by DFT, which in a few left the potential's cell as it was.", "In our tests the cohesive energies of 22 transition metals missed by 0.4 eV per atom on average, and a compound carries its elements' errors in proportion.", "The states at the Fermi level are averaged over about 0.1 eV.", "A label such as Sr1 counts that element's sites, in the structure's order.", "Our list of phases has no other structure of this formula, so none was compared.", "r²SCAN puts the magnetic metals Cr, Fe and Co too low in energy beside many of their compounds, so one that has been made can seem unstable, most of all where that element is among its competing phases. In our tests, the formation energies of CoSb, Co₂P, Zr₂Co, HfCo₂, FeGe, FeSi and Cr₃Si lay about 0.1 to 0.2 eV per atom above measured ones, but those of Pt's alloys with Cr or Fe (CrPt₃, FePt, FePt₃ and Fe₃Pt) lay about as far below.", "r²SCAN+rVV10 can give a metal moments that are too large, or that the real one lacks, and can choose the wrong order."], "caution": "Some of these results are doubtful; see the notes after them.", "values": {"formation_energy_eV_per_atom": -0.388, "energy_above_hull_meV_per_atom": 114, "cohesive_energy_eV_per_atom": 4.51, "band_gap_eV": 0.0, "states_at_fermi_level_per_eV_per_atom": 0.41, "unenhanced_sommerfeld_coefficient_mJ_per_K2_per_mol_of_atoms": 0.96, "density_g_per_cm3": 4.79, "volume_Å3_per_atom": 23.75, "magnetic_order": "antiferromagnetic", "kind_of_order_is_decided_in_this_method": true, "net_moment_μB_per_formula_unit": 0.0, "formation_energy_with_spin_orbit_eV_per_atom": -0.386, "band_gap_with_spin_orbit_eV": 0.0, "states_at_fermi_level_with_spin_orbit_per_eV_per_atom": 0.42, "dimensions_of_bonding": 2, "is_polar": true, "nearest_neighbours_Å": {"Fe–Si": 2.36, "Ir–Si": 2.37, "Sr–Si": 3.15}, "neighbours": {"Sr1 and Sr4": "4 Si at 3.16 to 3.18 Å, 2 Fe at 3.35 to 3.43 Å, 2 Ir at 3.39 to 3.40 Å and 4 Sr at 3.96 to 3.99 Å", "Sr2 and Sr3": "4 Si at 3.15 to 3.18 Å, 4 Fe at 3.28 to 3.48 Å and 4 Sr at 3.96 to 3.99 Å", "Fe1 and Fe3": "4 Si at 2.38 to 2.39 Å, 4 Fe at 2.69 to 2.95 Å and 4 Sr at 3.28 to 3.48 Å", "Fe2": "4 Si (2 at 2.36 and 2 at 2.38 Å), 4 Ir at 2.81 Å and 4 Sr (2 at 3.35 and 2 at 3.43 Å)", "Ir": "4 Si at 2.37 Å, 4 Fe at 2.81 Å and 4 Sr (3 at 3.39 and 1 at 3.40 Å)", "Si1 and Si3": "2 Ir at 2.37 Å, 2 Fe at 2.36 to 2.38 Å and 4 Sr at 3.16 to 3.18 Å", "Si2 and Si4": "4 Fe at 2.38 to 2.39 Å and 4 Sr at 3.15 to 3.18 Å"}, "shortest_distances_of_other_pairs_Å": {"Si–Si": 3.74, "Ir–Ir": 3.96}, "lowest_mixture_of_other_formulas": [{"formula": "Fe13Si2", "space_group": "C2/m", "share_of_atoms": 0.288, "formation_energy_eV_per_atom": -0.141, "structure_is_by_analogy": true}, {"formula": "SrSi", "space_group": "Cmcm", "share_of_atoms": 0.263, "formation_energy_eV_per_atom": -0.568, "structure_is_from": "the Materials Project"}, {"formula": "Sr2Si", "space_group": "Pnma", "share_of_atoms": 0.24, "formation_energy_eV_per_atom": -0.48, "structure_is_from": "the Materials Project"}, {"formula": "SrIr2Si2", "space_group": "I4/mmm", "share_of_atoms": 0.208, "formation_energy_eV_per_atom": -0.948, "structure_is_by_analogy": true}], "energy_above_that_mixture_meV_per_atom": 114}, "structure": {"cell": {"a": 3.961, "b": 3.993, "c": 18.016, "beta": 90.45}, "sites": [["Sr", "1a", 0, 0, 0], ["Sr", "1a", 0.0204, 0, 0.5006], ["Sr", "1b", 0.494, 0.5, 0.8069], ["Sr", "1b", 0.5102, 0.5, 0.3053], ["Fe", "1a", 0.484, 0, 0.6525], ["Fe", "1a", 0.505, 0, 0.1502], ["Fe", "1b", 0.0308, 0.5, 0.6552], ["Ir", "1b", 0.0055, 0.5, 0.1523], ["Si", "1a", 0.0075, 0, 0.2231], ["Si", "1a", 0.9863, 0, 0.7263], ["Si", "1b", 0.5031, 0.5, 0.0801], ["Si", "1b", 0.5292, 0.5, 0.5818]], "relaxed_in": "r²SCAN+rVV10", "before_relaxation": {"source": "a calculated one, made by putting other elements into a structure from the Materials Project or the Crystallography Open Database and relaxing it with the learned potential PET-OMat", "space_group": "P-4m2", "cell": {"a": 4.097, "c": 16.762}, "sites": [["Sr", "2g", 0, 0.5, 0.1473], ["Sr", "2g", 0, 0.5, 0.6544], ["Fe", "1a", 0, 0, 0], ["Fe", "1b", 0.5, 0.5, 0], ["Fe", "1c", 0.5, 0.5, 0.5], ["Ir", "1d", 0, 0, 0.5], ["Si", "2g", 0, 0.5, 0.4312], ["Si", "2g", 0, 0.5, 0.9393]]}}, "notes_on_the_results": {"notes": ["The crystal's relaxation began in space group P-4m2 with 12 atoms in the primitive cell, and didn't keep that symmetry.", "The strongest bonds, judged by their lengths, form layers, and the shortest contact between those is Sr–Sr at 4.47 Å.", "The formation energy is relative to fcc Sr (ferromagnetic in r²SCAN+rVV10, unlike the real metal; the moments lower that metal by about 8 meV per Sr atom), ferromagnetic bcc Fe, fcc Ir and diamond Si.", "The Sr–Sr contact of 4.47 Å isn't counted as a bond, but is at most 5% longer than the bonds in Sr metal, so the crystal's bonding may well be three-dimensional after all."]}, "run_times": {"relaxation_and_ground_state": ["r²SCAN+rVV10 single point, 3 runs (12 atoms): from 19 s (196 k-points, light settings) to 51 s (32 k-points, spin-polarised) on 4 vCPUs (AMD EPYC), summing to 1.7 min.", "r²SCAN+rVV10 single point, 40 runs (spin-polarised, light settings): from 11 s (12 atoms, 196 k-points) to 1.9 min (24 atoms, 128 k-points) on 16 vCPUs (AMD EPYC), summing to 28 min.", "r²SCAN+rVV10 relaxation, 16 runs (spin-polarised): from 30 s (12 atoms, 288 k-points, 3 steps) to 3.5 min (24 atoms, 100 k-points, 8 steps) on 16 vCPUs (AMD EPYC), summing to 21 min.", "r²SCAN+rVV10 single point with band energies (24 atoms, 160 k-points, bands at 146 k-points, spin-polarised): 2.8 min on 16 vCPUs (AMD EPYC).", "r²SCAN+rVV10 single point with density of states (24 atoms, 40 k-points, 320-point k-mesh for the density of states, spin-polarised): 94 s on 16 vCPUs (AMD EPYC).", "r²SCAN+rVV10+SOC single point with density of states (24 atoms, 40 k-points, 320-point k-mesh for the density of states): 4.1 min on 16 vCPUs (AMD EPYC).", "Together these used 15 vCPU-hours."]}}